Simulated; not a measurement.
{"formula": "KIr4O8", "space_group": "C2/m", "property": "magnetic ground state among collinear orders", "method": {"name": "r²SCAN", "program": "The DFT code, and the DFT code for spin–orbit coupling, in r²SCAN's locally collinear form", "known_error": "On oxides and halides that come out as metals without a U in our tests, it told rightly whether a magnet has a net moment or is an antiferromagnet in 25 of 44, and gave moments to 32 of 38 that have no magnetic order. Its competing phases and elements may have used one too. Put on one zero, their energies agreed within 0.13 meV per atom in nine of ten, but about one magnetic run in fifty ended in another state."}, "notes": ["The moments are spins alone, and a site's is that within a sphere whose radius is about 0.4 of its atom's shortest bond. That holds only a third to three quarters of a 4d or 5d ion's spin.", "A label such as Ir2 counts that element's sites, in the structure's order.", "The values with spin–orbit coupling rest on a further run, with no atom moved and the spins started along c. All the others leave it out.", "A real form can lie above another if it is made at high pressure or temperature. DFT can also misrank two forms, as r²SCAN puts rutile above anatase, and hcp Co above bcc.", "Without a U, r²SCAN can turn an insulating oxide or halide with moments into a metal.", "The magnetic orders were compared without spin–orbit coupling, which is strong on Ir, and can change which is lowest.", "r²SCAN can give a metal moments that are too large, or that the real one lacks, and can choose the wrong order."], "caution": "Some of these results are doubtful; see the notes after them.", "structure": {"cell": {"a": 14.167, "b": 3.181, "c": 9.915, "beta": 133.33}, "sites": [["K", "2a", 0, 0, 0], ["Ir", "4i", 0.1632, 0, 0.8136], ["Ir", "4i", 0.3547, 0, 0.5223], ["O", "4i", 0.1462, 0, 0.6005], ["O", "4i", 0.1593, 0, 0.361], ["O", "4i", 0.2108, 0, 0.0595], ["O", "4i", 0.4539, 0, 0.2882]], "relaxed_in": "r²SCAN", "starting_structure": "a calculated one from the Materials Project"}, "values": {"magnetic_order": "antiferromagnetic", "kind_of_order_is_decided_in_this_method": false, "net_moment_μB_per_formula_unit": 0.0, "site_moments_μB": {"Ir2": [0.31, -0.31], "Ir1": [0.3, -0.3], "O4": [0.18, -0.18], "O2": [0.04, -0.04], "O1": [0.21, -0.21]}, "with_spin_orbit": {"sizes_of_spin_moments_μB": {"Ir": {"from": 0.16, "to": 0.18}, "O": {"from": 0.01, "to": 0.12}}}, "without_it_on_the_same_k_points": {"sizes_of_spin_moments_μB": {"Ir": 0.31, "O": {"from": 0.01, "to": 0.22}}}, "list_of_orders": [{"order": "spins opposed in all of the Ir2–Ir2 pairs at 3.12 Å, all of the Ir1–Ir1 pairs at 3.12 Å, none of the Ir2–Ir2 pairs at 4.47 Å and none of the Ir1–Ir1 pairs at 4.50 Å", "energy_meV_per_magnetic_atom": -2.9}, {"order": "the ground state's order (spins opposed in none of the Ir2–Ir2 pairs at 3.12 Å, all of the Ir1–Ir1 pairs at 3.12 Å, none of the Ir2–Ir2 pairs at 4.47 Å and none of the Ir1–Ir1 pairs at 4.50 Å)", "energy_meV_per_magnetic_atom": -2.5}, {"order": "spins opposed in all of the Ir2–Ir2 pairs at 3.12 Å, none of the Ir1–Ir1 pairs at 3.12 Å, none of the Ir2–Ir2 pairs at 4.47 Å and none of the Ir1–Ir1 pairs at 4.50 Å", "energy_meV_per_magnetic_atom": -2.0}, {"order": "parallel spins", "energy_meV_per_magnetic_atom": 0}]}, "ground_state": {"method": "r²SCAN", "program": "The DFT code, and the DFT code for spin–orbit coupling, in r²SCAN's locally collinear form", "energy_above_hull_meV_per_atom": 40}, "notes_on_the_results": {"notes": ["By their coarse meshes of k-points, the list's energies can be several meV off.", "Another structure of this formula, a measured one (COD 4338122) in space group I4/m, lies 25 meV per atom below the crystal.", "The magnetic order is undecided, since the lowest states are too close to rank with confidence. One of them has a net moment of 2.5 μB per formula unit, and the values are for another. Spins are opposed in all of the Ir1–Ir1 pairs at 3.13 Å and in none at 3.18 Å. The spins form (001) layers 2.3 to 2.7 Å apart, three up and three down.", "This is the lowest state found from 28 collinear starts. The list's distances and energies, per Ir, are from rougher runs with fewer k-points, on the structure relaxed from parallel spins. With the two compared states relaxed and with the full k-points, this state lies 2.9 meV per Ir below parallel spins. The order that is lowest in the list has no final run to set against this one, so the pattern of the opposed spins is in doubt. The list leaves out further states, from +2.2 up.", "Spin–orbit coupling takes the ground state's density of states at the Fermi level from 0.28 to 0.45 per eV per atom.", "The run with the coupling was started afresh, and also from larger moments. The starts ended within 0.1 meV per atom of each other, and the first is given. The spins' common axis was held where it started, and another may be lower in energy.", "With spin–orbit coupling, Ir's spin density can point many ways within each atom, and r²SCAN has no unique form for that. The run with it takes the locally collinear form, which follows the spin's direction at each point. The gap and Ir's spin can depend strongly on that choice, and on the code. The projected form, which is the DFT code's default and takes only the spin along one axis, tends to give narrower gaps, and the multicollinear form wider ones. None is known to be the most accurate.", "The integral of the spin density's size, whatever its direction, is 1.59 μB per formula unit with the coupling and 2.83 without it."]}}